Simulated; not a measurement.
{"formula": "BaTeF6", "space_group": "Fdd2", "property": "dielectric response", "method": {"name": "r²SCAN perturbation theory, at 0 K", "program": "dft", "known_error": "In our tests against measurements, in r²SCAN, electronic permittivities of main-group and closed-shell compounds were typically 4% too high (65 crystals), and static ones under 20 were 4% off (85, mostly measured at room temperature)."}, "notes": ["The indices and the reflectance, at normal incidence, hold well below the gap and above the vibrations, and the polarisability is by Clausius and Mossotti's relation. A single permittivity is a mean over directions, and the single index and the reflectance follow from the mean electronic permittivity. The principal indices are listed lowest first, and the birefringence is their spread.", "Tensors have x along a and y in the plane of a and b, and a Born tensor is that of the atom at its site's listed position, with a row for each direction of the field. An element's sites are numbered in the structure's order.", "The listed frequencies are harmonic, at Γ and transverse, with each degenerate set given once. Stability away from Γ wasn't calculated.", "The static permittivity is for a cell that keeps its shape, so it leaves out any part from a piezoelectric strain.", "The values leave out spin–orbit coupling.", "The remaining notes are on the crystal's structure and ground state.", "The gap of a halide in r²SCAN is typically 25 to 35% too narrow, by our tests.", "With spin–orbit coupling a gap in r²SCAN is usually too narrow, so it needn't be nearer the real one than the gap without."], "caution": "The crystal's structure or ground state is in some doubt; see the notes after the results.", "values": {"static_permittivity": 7.86, "electronic_permittivity": 2.44, "ionic_permittivity": 5.42, "refractive_index": 1.56, "principal_refractive_indices": [1.548, 1.568, 1.572], "birefringence": 0.024, "reflectance_below_the_gap": 0.048, "electronic_polarisability_Å3_per_formula_unit": 9.99, "static_permittivity_tensor": [[7.18, 0, 0], [0, 8.76, 0], [0, 0, 7.64]], "electronic_permittivity_tensor": [[2.46, 0, 0], [0, 2.47, 0], [0, 0, 2.4]], "born_charges_e": [{"site": "Ba", "mean": 2.78, "tensor": [[2.81, 0.17, -0.11], [0.09, 2.8, 0.01], [-0.05, 0.06, 2.72]]}, {"site": "Te", "mean": 4.11, "tensor": [[4.23, -0.3, -0.32], [-0.23, 4.23, -0.35], [-0.37, -0.39, 3.87]]}, {"site": "F1", "mean": -1.18, "tensor": [[-1.65, 0.12, 0.81], [0.03, -0.53, -0.07], [0.53, -0.08, -1.35]]}, {"site": "F2", "mean": -1.13, "tensor": [[-1.96, 0.07, -0.37], [-0.03, -0.48, -0.05], [-0.63, 0.01, -0.94]]}, {"site": "F3", "mean": -1.12, "tensor": [[-0.66, 0.27, -0.06], [0.18, -1.93, 0.31], [-0.07, 0.53, -0.77]]}, {"site": "F4", "mean": -1.35, "tensor": [[-1.32, 0, 0.18], [-0.02, -1.54, -0.15], [0.2, -0.13, -1.19]]}, {"site": "F5", "mean": -0.97, "tensor": [[-0.77, 0.15, 0.24], [0.18, -1.05, -0.38], [0.23, -0.33, -1.08]]}, {"site": "F6", "mean": -1.15, "tensor": [[-0.69, -0.26, 0.25], [-0.34, -1.49, 0.72], [0.25, 0.46, -1.27]]}], "infrared_active_frequencies_cm-1": [41, 41, 41, 43, 55, 57, 66, 68, 69, 77, 78, 80, 82, 84, 88, 98, 101, 106, 109, 115, 116, 121, 126, 126, 137, 145, 150, 160, 163, 171, 174, 186, 191, 209, 216, 223, 224, 237, 244, 244, 244, 250, 257, 262, 269, 281, 286, 292, 347, 350, 350, 357, 360, 365, 433, 438, 443, 450, 457, 467, 480, 480, 487, 502, 511, 520, 593, 598, 613], "permittivity_that_each_adds": [0.03, 0.06, 0.04, 0.01, 0.0, 0.46, 0.02, 0.13, 0.08, 0.01, 0.5, 0.15, 0.02, 0.04, 0.1, 0.06, 0.05, 0.07, 0.0, 0.01, 0.0, 0.07, 0.0, 0.48, 0.02, 0.35, 0.15, 0.01, 0.05, 0.12, 0.11, 0.2, 0.03, 0.27, 0.0, 0.05, 0.36, 0.03, 0.0, 0.0, 0.01, 0.04, 0.01, 0.14, 0.0, 0.12, 0.15, 0.09, 0.0, 0.02, 0.02, 0.01, 0.02, 0.0, 0.01, 0.14, 0.0, 0.07, 0.06, 0.19, 0.02, 0.04, 0.01, 0.05, 0.0, 0.02, 0.03, 0.01, 0.01], "other_optical_frequencies_cm-1": [35, 60, 73, 76, 86, 101, 121, 133, 145, 149, 176, 191, 213, 229, 248, 280, 316, 358, 364, 439, 468, 478, 508, 628], "highest_polar_longitudinal_frequency_cm-1": 620}, "structure": {"cell": {"a": 15.105, "b": 15.254, "c": 8.956}, "sites": [["Ba", "16b", 0.0766, 0.116, 0], ["Te", "16b", 0.1061, 0.1433, 0.5613], ["F", "16b", 0.0053, 0.1584, 0.7067], ["F", "16b", 0.0186, 0.3932, 0.7512], ["F", "16b", 0.0848, 0.2657, 0.4949], ["F", "16b", 0.0831, 0.4482, 0.4594], ["F", "16b", 0.0901, 0.4572, 0.9697], ["F", "16b", 0.1096, 0.2992, 0.9553]], "relaxed_in": "r²SCAN", "starting_structure": "a measured one from the Crystallography Open Database"}, "ground_state": {"method": "r²SCAN", "program": "dft", "energy_above_hull_meV_per_atom": 0, "magnetic_order": "none"}, "notes_on_the_results": {"notes": ["Of the 5.42 that the ions add to the mean permittivity, 0.50 comes from the vibration at 78 cm⁻¹ (kinetic energy 47% F and 44% Ba), 0.48 from that at 126 cm⁻¹ (49% Ba and 47% F) and 0.46 from that at 57 cm⁻¹ (71% F, 15% Ba and 15% Te). The polar vibrations' mean frequency, weighted by what each adds and taken over inverse squares, is 107 cm⁻¹. That leaves out those under 41 cm⁻¹, which together add only 0.10.", "The lowest optical vibration's kinetic energy is 74% F and 25% Te, and the highest one's 87% F and 13% Te.", "The remaining notes are on the crystal's structure and ground state.", "The ground state's band edges weren't searched for again with spin–orbit coupling, so its gap with that may be too wide."]}, "run_times": {"this_property": ["r²SCAN DFPT Γ-point phonons, permittivity and Born charges with their ground state (32 atoms, 3×3×3 k-mesh, further k-points of its own for the field's response): 2.1 min on 16 vCPUs (AMD EPYC)."]}}